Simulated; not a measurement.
{"material": "amorphous Al₂O₃", "defect": "Au in place of Al", "method": "These results are calculated by density functional theory, in the hybrid HSE06 unless a key names another functional. The film is modelled by 6 periodic cells, with no surface, which were chosen from 8 for a low energy and a wide gap. First the learned potential PET-MAD-S 1.6 quenched them from the melt at about 60 K/ps, with springs to keep hot anions from pairing. r²SCAN then aged each by keeping whichever of over 100 local disturbances lowered it, and r²SCAN+rVV10 relaxed it to zero stress. Plain r²SCAN then relaxed its atoms once more. Each site is a random Al atom of a cell. The film only relaxes about the defect, and isn't melted or annealed with it, so an impurity that was there during growth may be bonded otherwise. Our plane-wave PAW DFT code relaxed each charge at fixed volume and spin, first in r²SCAN (500 eV) from distorted starts and from the neighbouring charges' structures, and then in HSE06 (450 eV) from the best of those, at the k-point (¼, ¼, ¼), with Γ too for the band edges. Spin–orbit coupling and zero-point motion are left out. Charged cells have Kumagai and Oba's correction, and vertical levels that of Gake et al., both in our own code, with the film's dielectric constants from perturbation theory in r²SCAN, at Γ in one to three of its cells.", "known_error": "In our tests, mostly on vacancies, H and main-group guests in oxides and nitrides, a site's thermodynamic level in HSE06 moved by 0.05 eV in VASP at the same structures (root mean square), by 0.2 in a cell four times as large, and by 0.2 with 60% more starts, which moved a mean of six sites by 0.1. Most hardly moved, and a few by 1 eV or more. Those starts moved HSE06's vertical levels by 0.4 eV, and formation energies in both HSE06 and r²SCAN by 0.2, apart from two sites in Si₃N₄. Where we compared them, HSE06's gaps of such cells lay from about 1.5 eV under measured ones (SiO₂ and AlN) to about 1 over (Nb₂O₅), so whether a level near an edge is in a real film's gap isn't settled.", "check_against_measurements": "In HSE06, eleven vertical levels in amorphous oxides were 0.9 eV from measured absorption, photoemission and detrapping energies (root mean square), which misses our bar of 0.6, though an absorption also has the attraction that these leave out. The error in a change was 1.2 eV, against 2.1 for predicting none. HSE06's thermodynamic levels in two silicate glasses failed against redox potentials in melts: under 80% of pairs were in order, and changes were worse than predicting none. A melt compensates each charge and these cells don't, and the errors follow the defect's charge, by about 1 eV for each unit.", "definitions": "A level is the Fermi level at which two relaxed charges are equal in energy, whatever barrier lies between them. A vertical level keeps the atoms of its first charge, and has no attraction between electron and hole. Each method's edges are its own highest filled and lowest empty levels of the same cell with nothing added. They can be tail states, and they and the film's own traps can lie on the miscoordinated atoms that a fast quench leaves. U is the level at which a charge gains an electron less that at which it loses one. It is given only at sites where every carrier is on or beside the defect, and the spin on the Au changes in both steps with no bond between anions made or broken, so its mean needn't be the difference of the mean levels. A carrier counts as spread if under about half of it lies in a sphere of 15 atoms' volume. So small a cell can't hold a shallow, hydrogen-like state. A state with no unpaired electron is spin-restricted. Each method has its own state of each charge, which is the lowest that it found, except that one with a spread carrier has to be 0.7 eV lower to count, and one with a carrier trapped elsewhere 0.5 eV. Charges that weren't tried can be lower, as the film itself can trap further carriers. A bond is any contact within 0.45 Å of the covalent radii's sum that no third atom bridges at over 80°. Formation energies have the Fermi level at the method's own valence edge, and exchange atoms with fcc Au and fcc Al. They leave out what the glass itself gained, where undoing the defect shows a gain. If the Au held all the change, its formal valence would be the charge plus 3. An atom's spin or share is that in its Voronoi cell.", "charges_tried": ["+1", "0", "−1", "−2"], "site": "1 of 6", "place_angstrom": [8.77, 5.45, 8.91], "bonds_of_the_Al_that_was_there_in_r2scan": "O at 1.84, O at 1.85, O at 1.85, O at 1.85, O at 1.89 Å", "the_host_cells_atoms_by_number_of_bonds_in_r2scan": {"Al": {"4": 16, "5": 25, "6": 3}, "O": {"3": 57, "4": 9}}, "structure_before_relaxing_made_from_the_r2scan_host": {"lattice_angstrom": [[10.449, 0.259, -0.019], [0.262, 10.756, 0.165], [-0.018, 0.166, 10.526]], "positions_angstrom": {"Al1": [6.58, 10.98, 6.12], "Al2": [1.52, 3.31, 2.31], "Al3": [10.37, 10.93, 10.51], "Al4": [8.77, 9.14, 6.63], "Al5": [0.96, 8.06, 4.69], "Al6": [7.98, 6.15, 5.68], "Al7": [7.41, 5.79, 0.95], "Al8": [1.61, 1.05, 4.25], "Al9": [8.69, 9.91, 3.99], "Al10": [6.87, 8.11, 9.58], "Al11": [3.22, 6.97, 6.41], "Al12": [0.59, 3.12, 9.96], "Al13": [7.49, 10.69, 8.89], "Al14": [1.97, 8.17, 0.34], "Al15": [7.81, 3.78, 6.49], "Al16": [9.69, 1.61, 2.25], "Al17": [3.84, 7.44, 8.91], "Al18": [6.01, 8.2, 6.85], "Al19": [4.64, 2.1, 4.0], "Al20": [2.36, 0.94, 8.54], "Al21": [9.95, 7.95, 9.27], "Al22": [9.3, 7.01, 3.03], "Al23": [0.28, 5.63, 0.72], "Al24": [6.92, 1.86, 1.5], "Al25": [3.53, 3.02, 10.41], "Al26": [8.29, 2.46, 8.82], "Al27": [2.07, 0.73, 1.0], "Al28": [0.48, 2.52, 6.94], "Al29": [1.43, 8.69, 7.69], "Al30": [2.34, 6.33, 3.1], "Al31": [4.79, 7.46, 1.51], "Al32": [3.37, 9.71, 3.6], "Al33": [5.03, 2.28, 7.23], "Al34": [3.55, 10.23, 6.75], "Al35": [7.92, 4.07, 3.42], "Al36": [2.69, 4.0, 5.0], "Al37": [4.94, 5.2, 5.42], "Al38": [5.03, 4.35, 2.28], "Al39": [3.0, 4.25, 7.91], "Al40": [9.11, 1.53, 5.36], "Al41": [6.05, 3.78, 9.64], "Al42": [5.94, 10.16, 3.1], "Al43": [8.3, 9.64, 1.15], "O44": [1.94, 4.58, 3.37], "O45": [7.37, 9.26, 7.85], "O46": [2.87, 2.28, 4.47], "O47": [5.61, 1.81, 5.51], "O48": [8.24, 3.07, 4.85], "O49": [7.26, 5.09, 9.97], "O50": [0.45, 1.38, 5.6], "O51": [5.01, 6.96, 5.99], "O52": [10.07, 8.86, 7.75], "O53": [2.48, 8.13, 3.67], "O54": [6.75, 4.95, 2.36], "O55": [8.8, 0.74, 9.12], "O56": [8.7, 5.3, 7.07], "O57": [3.09, 5.77, 5.11], "O58": [8.58, 5.74, 4.06], "O59": [0.42, 1.44, 0.49], "O60": [3.13, 1.2, 10.1], "O61": [4.38, 0.35, 3.52], "O62": [6.9, 3.4, 7.97], "O63": [2.2, 10.81, 2.81], "O64": [1.96, 10.34, 7.85], "O65": [0.55, 2.14, 3.14], "O66": [9.4, 3.76, 9.33], "O67": [7.03, 10.84, 1.94], "O68": [7.63, 7.79, 6.01], "O69": [8.44, 10.92, 6.26], "O70": [6.68, 4.94, 5.61], "O71": [0.93, 1.95, 8.52], "O72": [2.21, 3.86, 9.5], "O73": [0.57, 3.97, 1.0], "O74": [9.1, 6.2, 1.45], "O75": [1.55, 7.63, 6.25], "O76": [3.39, 8.48, 7.52], "O77": [3.28, 6.01, 8.01], "O78": [5.64, 2.51, 2.51], "O79": [9.16, 0.23, 1.28], "O80": [1.66, 3.81, 6.61], "O81": [7.11, 9.7, 10.31], "O82": [8.29, 7.22, 9.16], "O83": [4.59, 4.06, 4.02], "O84": [6.38, 7.2, 0.72], "O85": [4.09, 6.06, 2.31], "O86": [1.51, 6.75, 1.33], "O87": [4.86, 3.98, 0.5], "O88": [5.26, 9.76, 6.36], "O89": [4.51, 3.19, 8.81], "O90": [9.11, 2.58, 7.05], "O91": [0.46, 6.75, 3.66], "O92": [5.56, 7.6, 8.55], "O93": [9.7, 9.16, 10.57], "O94": [8.35, 2.8, 2.16], "O95": [4.81, 8.87, 2.59], "O96": [3.57, 1.15, 7.28], "O97": [8.56, 8.64, 2.68], "O98": [4.19, 3.9, 6.51], "O99": [6.98, 2.36, 10.28], "O100": [3.71, 7.99, 10.61], "O101": [1.62, 10.07, 10.91], "O102": [6.21, 0.95, 7.76], "O103": [2.65, 10.26, 5.2], "O104": [9.19, 0.72, 3.74], "O105": [2.79, 2.45, 1.48], "O106": [7.01, 10.05, 4.48], "O107": [9.82, 9.03, 5.05], "O108": [10.35, 6.18, 9.54], "O109": [1.44, 7.9, 9.27], "Au110": [8.77, 5.45, 8.91]}}, "gap_in_hse06_ev": 5.67, "gap_in_r2scan_ev": 4.57, "levels": [{"charges": "+1/0", "above_valence_edge_in_hse06_ev": 0.5, "below_conduction_edge_in_hse06_ev": 5.17, "above_valence_edge_in_r2scan_ev": 0.0}, {"charges": "0/−1", "above_valence_edge_in_hse06_ev": 3.24, "below_conduction_edge_in_hse06_ev": 2.43, "above_valence_edge_in_r2scan_ev": 2.48}, {"charges": "−1/−2", "above_valence_edge_in_hse06_ev": 3.22, "below_conduction_edge_in_hse06_ev": 2.45, "above_valence_edge_in_r2scan_ev": 2.38}, {"charges": "0/−2", "above_valence_edge_in_hse06_ev": 3.23, "below_conduction_edge_in_hse06_ev": 2.44, "above_valence_edge_in_r2scan_ev": 2.43}], "vertical_levels": [{"from_charge": "+1", "to_charge": "0", "above_valence_edge_in_hse06_ev": 2.31, "below_conduction_edge_in_hse06_ev": 3.36}, {"from_charge": "0", "to_charge": "+1", "above_valence_edge_in_hse06_ev": -0.37, "below_conduction_edge_in_hse06_ev": 6.04, "notes_on_hse06": ["Here it lies within the valence band."]}, {"from_charge": "0", "to_charge": "−1", "above_valence_edge_in_hse06_ev": 5.03, "below_conduction_edge_in_hse06_ev": 0.64}, {"from_charge": "−1", "to_charge": "0", "above_valence_edge_in_hse06_ev": 1.62, "below_conduction_edge_in_hse06_ev": 4.05}, {"from_charge": "−1", "to_charge": "−2", "above_valence_edge_in_hse06_ev": 5.6, "below_conduction_edge_in_hse06_ev": 0.07}, {"from_charge": "−2", "to_charge": "−1", "above_valence_edge_in_hse06_ev": 1.69, "below_conduction_edge_in_hse06_ev": 3.99}], "u_by_charge_in_hse06_ev": {"0": 2.74, "−1": -0.02}, "states_in_hse06": [{"charge": "+1", "unpaired_electrons": 1, "carriers": "on or beside the defect", "lowest_of_the_charges_tried_at_fermi_levels": "below 0.50 eV", "formation_energy_in_r2scan_ev": 9.42, "correction_included_in_hse06_ev": 0.44, "bonds_of_the_added_Au": "O at 1.96, O at 1.97, O at 2.02, O at 2.06, O at 2.19, O at 2.44 Å", "atoms_with_most_spin": [{"atom": "Au110", "spin": 0.35}, {"atom": "O108", "spin": 0.26, "from_the_added_atom_angstrom": 2.1, "bonds": "Al at 1.77, Al at 1.83, Au at 2.06 Å"}, {"atom": "O62", "spin": 0.14, "from_the_added_atom_angstrom": 2.4, "bonds": "Al at 1.83, Al at 1.88, Al at 1.92, Au at 2.44 Å"}, {"atom": "O56", "spin": 0.1, "from_the_added_atom_angstrom": 2.2, "bonds": "Al at 1.77, Al at 1.85, Au at 2.19 Å"}], "unpaired_electrons_tried_in_either_method": [1, 3], "starts": {"HSE06": 3, "r²SCAN": 15}, "largest_force_ev_per_angstrom": 0.023, "relaxed_positions_of_atoms_that_moved_over_0.15_angstrom": {"Al7": [7.4, 5.87, 1.17], "O49": [7.18, 5.07, 10.28], "O56": [9.02, 5.25, 6.78], "O62": [7.08, 3.71, 8.1], "O66": [9.41, 3.59, 9.35], "O102": [6.41, 1.16, 7.78]}}, {"charge": "0", "unpaired_electrons": 0, "carriers": "on or beside the defect", "lowest_of_the_charges_tried_at_fermi_levels": "above 0.50 eV and below 3.23 eV", "formation_energy_in_r2scan_ev": 9.42, "bonds_of_the_added_Au": "O at 1.93, O at 1.96, O at 1.99, O at 2.00 Å", "unpaired_electrons_tried_in_either_method": [0, 2], "starts": {"HSE06": 1, "r²SCAN": 12}, "largest_force_ev_per_angstrom": 0.024, "relaxed_positions_of_atoms_that_moved_over_0.15_angstrom": {"O49": [6.94, 5.14, 10.03], "O56": [8.91, 5.21, 6.72], "O66": [9.38, 3.6, 9.43], "O82": [8.35, 7.34, 9.29], "O108": [10.57, 6.29, 9.48], "Au110": [8.77, 5.46, 9.28]}}, {"charge": "−1", "unpaired_electrons": 1, "carriers": "on or beside the defect", "formation_energy_in_r2scan_ev": 11.9, "correction_included_in_hse06_ev": -0.02, "bonds_of_the_added_Au": "O at 2.04, O at 2.06, O at 2.18, O at 2.23, O at 2.43 Å", "atoms_with_most_spin": [{"atom": "Au110", "spin": 0.55}, {"atom": "O49", "spin": 0.12, "from_the_added_atom_angstrom": 2.2, "bonds": "Al at 1.73, Al at 1.73, Au at 2.18 Å"}, {"atom": "O108", "spin": 0.11, "from_the_added_atom_angstrom": 2.2, "bonds": "Al at 1.71, Al at 1.74, Au at 2.23 Å"}], "other_minima": [{"uncorrected_energy_over_this_in_hse06_ev": 0.08, "unpaired_electrons": 1}], "unpaired_electrons_tried_in_either_method": [1], "starts": {"HSE06": 2, "r²SCAN": 11}, "largest_force_ev_per_angstrom": 0.041, "relaxed_positions_of_atoms_that_moved_over_0.15_angstrom": {"Al10": [6.67, 8.07, 9.78], "Al17": [3.68, 7.55, 8.93], "Al21": [9.77, 8.05, 9.3], "O45": [7.38, 9.34, 7.72], "O49": [6.82, 5.2, 10.07], "O56": [8.98, 5.14, 6.63], "O58": [8.53, 5.76, 3.91], "O66": [9.37, 3.52, 9.42], "O76": [3.42, 8.51, 7.38], "O82": [8.15, 7.39, 9.23], "O84": [6.4, 7.26, 0.93], "O87": [4.74, 3.88, 0.55], "O92": [5.46, 7.75, 8.61], "O100": [3.8, 8.04, 10.74], "O108": [10.59, 6.53, 9.55], "O109": [1.87, 7.99, 9.23]}}, {"charge": "−2", "unpaired_electrons": 0, "carriers": "on or beside the defect", "lowest_of_the_charges_tried_at_fermi_levels": "above 3.23 eV", "formation_energy_in_r2scan_ev": 14.27, "correction_included_in_hse06_ev": 0.45, "bonds_of_the_added_Au": "O at 2.02, O at 2.10 Å", "unpaired_electrons_tried_in_either_method": [0, 2], "starts": {"HSE06": 1, "r²SCAN": 14}, "largest_force_ev_per_angstrom": 0.016, "relaxed_positions_of_atoms_that_moved_over_0.15_angstrom": {"Al6": [7.97, 6.14, 5.53], "Al7": [7.47, 5.88, 0.77], "Al10": [6.65, 8.16, 9.8], "Al17": [3.69, 7.55, 8.95], "Al21": [9.7, 7.98, 9.37], "Al31": [4.78, 7.47, 1.66], "O49": [6.81, 5.18, 9.97], "O56": [9.03, 5.06, 6.44], "O58": [8.49, 5.77, 3.89], "O62": [6.82, 3.33, 7.84], "O76": [3.44, 8.5, 7.37], "O82": [8.12, 7.26, 9.75], "O84": [6.37, 7.32, 0.95], "O87": [4.7, 3.87, 0.56], "O92": [5.46, 7.76, 8.63], "O100": [3.8, 8.05, 10.76], "O108": [10.61, 6.55, 9.59], "O109": [1.93, 8.0, 9.24], "Au110": [8.48, 5.9, 8.19]}}]}